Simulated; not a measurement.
{"formula": "K2Hg3Ge2Se8", "space_group": "Aea2", "property": "relaxed structure and formation energy", "method": {"name": "r²SCAN+rVV10", "program": "dft"}, "notes": ["A learned potential took the relaxation's first steps, and DFT finished it. No distortion of lower symmetry was looked for, except any that an order of spins or orbitals brings, so the crystal may be unstable against one.", "The values with spin–orbit coupling rest on a further run, with no atom moved. All the others leave it out.", "The hull is built from a list of measured and predicted phases of these elements, in the same method. Most of those were relaxed by a learned potential and then loosely by DFT, which in a few left the potential's cell as it was.", "A label such as Hg1 counts that element's sites, in the structure's order.", "Our list of phases has no other structure of this formula, so none was compared.", "Without spin–orbit coupling, a narrow gap in r²SCAN+rVV10 of a compound of Sb, Te, Hg or Tl can be too wide as well as too narrow."], "values": {"formation_energy_eV_per_atom": -0.597, "energy_above_hull_meV_per_atom": 0, "cohesive_energy_eV_per_atom": 2.85, "band_gap_eV": 1.16, "gap_is_direct": false, "least_direct_gap_eV": 1.58, "density_g_per_cm3": 5.63, "volume_Å3_per_atom": 28.65, "magnetic_order": "none", "formation_energy_with_spin_orbit_eV_per_atom": -0.599, "band_gap_with_spin_orbit_eV": 1.15, "least_direct_gap_with_spin_orbit_eV": 1.56, "dimensions_of_bonding": 3, "is_polar": true, "nearest_neighbours_Å": {"Ge–Se": 2.31, "Hg–Se": 2.49, "K–Se": 3.29}, "neighbours": {"K": "8 Se at 3.29 to 3.65 Å [KSe₈ triangular dodecahedron]", "Hg1": "4 Se (2 at 2.49 and 2 at 3.26 Å, the nearest two 178° apart) [HgSe₄, with angles of 86, 93, 118 and 178°; 2 more Se at 3.51 Å]", "Hg2": "4 Se (2 at 2.56 to 2.57 and 2 at 2.89 to 2.97 Å, the nearest two 168° apart) [HgSe₄, with angles of 89 to 168°]", "Ge": "4 Se (1 at 2.31, 2 at 2.37 and 1 at 2.39 Å) [GeSe₄ tetrahedron, angles 103 to 113°]", "Se1 and Se2": "1 Ge at 2.37 to 2.39 Å, 1 Hg at 2.49 to 2.56 Å (Ge–Se–Hg 97 to 100°) and 2 K at 3.34 to 3.50 Å", "Se3": "1 Ge at 2.37 Å, 2 Hg at 2.57 and 3.26 Å and 2 K at 3.32 and 3.58 Å", "Se4": "1 Ge at 2.31 Å, 2 Hg at 2.89 and 2.97 Å and 2 K at 3.29 and 3.65 Å"}, "shortest_distances_of_other_pairs_Å": {"Hg–Ge": 3.64, "K–Hg": 3.82}, "lowest_mixture_of_other_formulas": [{"formula": "K2HgGeSe4", "space_group": "I-42m", "share_of_atoms": 0.533, "formation_energy_eV_per_atom": -0.838, "structure_is_from": "Alexandria"}, {"formula": "Hg2GeSe4", "space_group": "I-4", "share_of_atoms": 0.467, "formation_energy_eV_per_atom": -0.287, "structure_is_from": "the Materials Project"}], "energy_above_that_mixture_meV_per_atom": -16}, "measured": ["Measured at an unlisted temperature: a = 19.851 Å, b = 10.004 Å and c = 8.610 Å (Jin et al., Journal of Alloys and Compounds 347, 67, 2002; COD 1531653). The relaxed volume is 0.5% larger. In the measured cell, the relaxed fractional coordinates put every atom within 0.11 Å of its measured place.", "Measured on K2Hg3Ge2Se8 (orthorhombic): density 5.659 g/cm³ (X-ray density).", "Measured on K2Hg3Ge2Se8 (orthorhombic): density 5.659 g/cm³ (from X-ray cell).", "Measured: volume 28.50 Å³/atom (diffraction)."], "structure": {"cell": {"a": 19.97, "b": 10.138, "c": 8.491}, "sites": [["K", "8b", 0.1206, 0.2109, 0], ["Hg", "4a", 0, 0, 0.3523], ["Hg", "8b", 0.2422, 0.4573, 0.1847], ["Ge", "8b", 0.1314, 0.2156, 0.501], ["Se", "8b", 0.0316, 0.2372, 0.3483], ["Se", "8b", 0.119, 0.0218, 0.6549], ["Se", "8b", 0.1321, 0.4112, 0.6538], ["Se", "8b", 0.2274, 0.2089, 0.3489]], "relaxed_in": "r²SCAN+rVV10", "before_relaxation": {"source": "a measured one from the Crystallography Open Database", "space_group": "Aea2", "cell": {"a": 19.851, "b": 10.004, "c": 8.61}, "sites": [["K", "8b", 0.1169, 0.2042, 0], ["Hg", "4a", 0, 0, 0.3574], ["Hg", "8b", 0.2426, 0.4538, 0.1968], ["Ge", "8b", 0.1329, 0.2123, 0.5069], ["Se", "8b", 0.0345, 0.236, 0.352], ["Se", "8b", 0.12, 0.0164, 0.6555], ["Se", "8b", 0.1324, 0.4078, 0.6587], ["Se", "8b", 0.2296, 0.2068, 0.3589]]}}, "notes_on_the_results": {"notes": ["Through its 4 Se, Hg1 shares corners with 2 Hg (Hg–Se–Hg 134°) and 4 Ge. Through its 4 Se, Hg2 shares corners with 3 Hg (Hg–Se–Hg 120 to 134°) and 4 Ge. Through its 4 Se, Ge shares corners with 6 Hg. That count leaves out K.", "The formation energy is relative to bcc K, solid Hg, diamond Ge and trigonal Se.", "No moments survive from a start with parallel spins.", "The band gap is indirect, from the zone-boundary point k = (0, 1, 0) to Γ. The least direct gap lies at the zone-boundary point k = (0, 1, 0). Here k is in the reciprocal axes of the conventional cell."], "on_the_method": {"known_error": "On compounds with a large volume per atom in our tests, it missed measured formation enthalpies by 0.06 eV per atom and volumes by 1.7% on average. Its competing phases and elements may have used any of our builds. Put on one zero, their energies agreed within 0.13 meV per atom in nine of ten, but about one magnetic run in fifty ended in another state."}}, "run_times": {"relaxation_and_ground_state": ["r²SCAN+rVV10 single point, 2 runs (30 atoms): 24 s (48 k-points) and 26 s (16 k-points, spin-polarised) on 16 vCPUs (AMD EPYC).", "r²SCAN+rVV10 single point (30 atoms, 9 k-points): 24 s on 4 vCPUs (AMD EPYC).", "r²SCAN+rVV10 relaxation (30 atoms, 16 k-points, 7 steps): 32 s on 16 vCPUs (AMD EPYC).", "r²SCAN+rVV10 single point with band energies, 2 runs (30 atoms, 16 k-points): 21 s (bands at 8 k-points) and 47 s (bands at 34 k-points) on 16 vCPUs (AMD EPYC).", "r²SCAN+rVV10+SOC single point with band energies (30 atoms, 9 k-points, bands at 11 k-points): 88 s on 16 vCPUs (AMD EPYC).", "Together these used 65 vCPU-minutes."]}}